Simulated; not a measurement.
{"formula": "C14H18N4", "space_group": "Pc", "property": "band gap", "method": {"name": "HSE06, without phonons or spin–orbit coupling, but for the values that name the coupling", "program": "dft", "known_error": ""}, "notes": ["HSE06's band edges were sought on its k-mesh, at points where the ground state's bands lie at or near their edges, and where its own levels pointed to a narrower gap. So a place that symmetry doesn't fix is usually taken from those bands, and is only rough.", "Coordinates of k are in the reciprocal axes of the conventional cell."], "values": {"band_gap_eV": 3.62, "gap_type": "indirect", "valence_top_at": "zone-boundary point k = (0.5, 0, 0)", "conduction_bottom_at": "zone-boundary point k = (0.5, 0.5, 0)", "least_direct_gap_eV": 3.67, "least_direct_gap_at": "near k = (0.5, 0.27, 0)", "band_gap_with_spin_orbit_eV": 3.62}, "structure": {"cell": {"a": 7.336, "b": 6.477, "c": 13.686, "beta": 110.19}, "sites": [["C", "2a", 0, 0.0209, 0], ["C", "2a", 0.0529, 0.2519, 0.6478], ["C", "2a", 0.0689, 0.0608, 0.6042], ["C", "2a", 0.0687, 0.2215, 0.0081], ["C", "2a", 0.143, 0.2807, 0.7541], ["C", "2a", 0.1775, 0.0987, 0.17], ["C", "2a", 0.2501, 0.1212, 0.8177], ["C", "2a", 0.2683, 0.0704, 0.2768], ["C", "2a", 0.4302, 0.3474, 0.5226], ["C", "2a", 0.5902, 0.3371, 0.7085], ["C", "2a", 0.6275, 0.369, 0.112], ["C", "2a", 0.6466, 0.465, 0.8069], ["C", "2a", 0.6978, 0.2388, 0.2102], ["C", "2a", 0.8962, 0.0791, 0.4028], ["H", "2a", 0.0509, 0.3351, 0.9477], ["H", "2a", 0.128, 0.4285, 0.788], ["H", "2a", 0.2724, 0.3887, 0.1282], ["H", "2a", 0.3185, 0.1464, 0.9007], ["H", "2a", 0.3509, 0.1929, 0.3263], ["H", "2a", 0.3289, 0.2278, 0.5276], ["H", "2a", 0.3552, 0.4486, 0.4571], ["H", "2a", 0.489, 0.2164, 0.7123], ["H", "2a", 0.5138, 0.4737, 0.3167], ["H", "2a", 0.5536, 0.275, 0.5071], ["H", "2a", 0.5524, 0.2683, 0.0462], ["H", "2a", 0.5795, 0.1412, 0.2168], ["H", "2a", 0.7202, 0.2637, 0.7007], ["H", "2a", 0.7208, 0.3709, 0.8753], ["H", "2a", 0.7531, 0.4356, 0.0968], ["H", "2a", 0.8119, 0.1368, 0.2037], ["H", "2a", 0.8659, -0.0178, 0.3338], ["H", "2a", 0.9726, 0.3749, 0.598], ["N", "2a", 0.1725, 0.2693, 0.1094], ["N", "2a", 0.4941, 0.468, 0.6184], ["N", "2a", 0.7766, 0.3676, 0.3025], ["N", "2a", 0.8542, 0.2734, 0.3979]], "relaxed_in": "r²SCAN+rVV10", "starting_structure": "a measured one from the Crystallography Open Database"}, "ground_state": {"method": "r²SCAN+rVV10", "program": "dft", "energy_above_hull_meV_per_atom": 186, "band_gap_eV": 2.85, "magnetic_order": "none"}, "notes_on_the_results": {"notes": ["Spin–orbit coupling doesn't change the gap in r²SCAN on this structure, and so is taken not to change HSE06's.", "The remaining notes are on the crystal's structure and ground state.", "Its volume ends 6% smaller than in the measured structure from which it began. The calculation leaves out thermal and zero-point expansion."]}, "run_times": {"this_property": ["HSE06 single point with band energies (72 atoms, 18 k-points, bands at 7 k-points): 63 s on 32 vCPUs (Intel Xeon).", "r²SCAN single point, 2 runs (72 atoms): 7 s (18 k-points) and 39 s (60 k-points) on 16 vCPUs.", "r²SCAN single point with band energies, 2 runs (72 atoms, 18 k-points): 27 s (bands at 64 k-points) and 39 s (bands at 59 k-points) on 16 vCPUs (AMD EPYC).", "r²SCAN+SOC single point with band energies (72 atoms, 18 k-points, with a search for the band edges over many further k-points): 2.9 min on 16 vCPUs (Intel Xeon).", "Together these used 1.8 vCPU-hours.", "Of these, the runs added for a study of the band edges with spin–orbit coupling (methods run: r²SCAN, r²SCAN+SOC) used 76 vCPU-minutes.", "A calculation may also rest on runs that weren't added for it."]}}